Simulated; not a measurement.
{"formula": "SrGe2S5", "space_group": "Fd-3m", "property": "spin–orbit splittings at the band edges", "method": {"name": "r²SCAN with spin–orbit coupling", "program": "dft", "known_error": "In our tests on 11 semiconductors with no atom heavier than tellurium, r²SCAN's split-off energies were typically 5% under the measured ones (in Carrier and Wei, arXiv:cond-mat/0403409), while its gaps are usually too narrow, and its spin splittings have had only one test against measurement (Sakano et al., arXiv:1205.3005)."}, "notes": ["The bands, and so the gap, were made self-consistent with spin–orbit coupling, with no atom moved.", "The crystal has an inversion, which with time reversal keeps every level twofold, so no band's spins are split.", "The remaining notes are on the crystal's structure and ground state.", "The gap in r²SCAN+rVV10 is typically 20 to 30% too narrow, by our tests."], "structure": {"origin_choice": 2, "cell": {"a": 14.666}, "sites": [["Sr", "16c", 0, 0, 0], ["Ge", "32e", 0.2903, 0.2903, 0.2903], ["S", "32e", 0.2059, 0.2059, 0.2059], ["S", "48f", 0.4472, 0.125, 0.125]], "relaxed_in": "r²SCAN+rVV10", "starting_structure": "a guess, made by putting other elements into another crystal's structure, and relaxing or resizing it with learned potentials"}, "values": {"r²SCAN_gap_without_the_coupling_eV": 2.58, "r²SCAN_gap_with_the_coupling_eV": 2.58, "valence_top_at": "L", "conduction_bottom_at": "L", "valence_spin_splitting_meV": 0, "valence_spin_splitting_coefficient_α_eV_Å": 0, "conduction_spin_splitting_meV": 0, "conduction_spin_splitting_coefficient_α_eV_Å": 0}, "ground_state": {"method": "r²SCAN+rVV10", "program": "dft", "energy_above_hull_meV_per_atom": 3, "magnetic_order": "none"}, "notes_on_the_results": {"notes": ["Without the coupling, neither edge is a threefold level that lies clear of the other bands, so no split-off energy is given."]}, "run_times": {"this_property": ["r²SCAN single point, 2 runs (32 atoms): 11 s (16 k-points) and 27 s (4×4×4 k-mesh) on 4 vCPUs (AMD EPYC).", "r²SCAN single point with band energies (32 atoms, 16 k-points, bands at 8 k-points): 10 s on 16 vCPUs (AMD EPYC).", "r²SCAN single point with band energies (32 atoms, 16 k-points, bands at 3 k-points): 16 s on 4 vCPUs (AMD EPYC).", "r²SCAN+SOC single point with band energies (32 atoms, 16 k-points, with a search for the band edges over many further k-points): 26 s on 16 vCPUs (AMD EPYC).", "Together these used 13 vCPU-minutes."]}}